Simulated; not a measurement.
{"formula": "TaFe2Rh", "space_group": "P4/mmm", "property": "Bader charges", "method": {"name": "r²SCAN, with Bader's analysis of the density", "program": "our DFT code", "known_error": "In our tests on over 100 crystals, our DFT code's and VASP's mean charges of an element differed by 0.01 e in the median, and by about 0.3 e at most, in perchlorates, where our DFT code's match a calculation with all the electrons."}, "notes": ["A Bader charge is not an oxidation state: in a salt it's usually smaller, and in an alloy it also counts how the atoms share the space.", "Our own script averages the atoms' charges, and gives any maximum of the density on a bond between two like atoms of a non-metal or metalloid to those atoms.", "Electrons between the atoms, as in an electride, count as an atom's unless the density has a maximum there.", "The values leave out spin–orbit coupling.", "The remaining notes are on the crystal's structure and ground state.", "r²SCAN puts the magnetic metals Cr, Fe and Co too low in energy beside many of their compounds, so one that has been made can seem unstable, most of all where that element is among its competing phases.", "r²SCAN can give a metal moments that are too large, or that the real one lacks, and can choose the wrong order."], "values": {"mean_charges_e": {"Ta": 1.2, "Fe": -0.04, "Rh": -1.12}, "mean_basin_volumes_Å3": {"Ta": 13.2, "Fe": 12.0, "Rh": 17.1}}, "structure": {"cell": {"a": 3.746, "c": 3.873}, "sites": [["Ta", "1a", 0, 0, 0], ["Fe", "2e", 0, 0.5, 0.5], ["Rh", "1c", 0.5, 0.5, 0]], "relaxed_in": "r²SCAN", "starting_structure": "a calculated one from the Alexandria database"}, "ground_state": {"method": "r²SCAN", "program": "our DFT code", "energy_above_hull_meV_per_atom": 107, "magnetic_order": "ferrimagnetic"}, "run_times": {"this_property": ["Our DFT code, r²SCAN single point with Bader charges (4 atoms, 3,920 k-points, spin-polarised): 2.8 min on 4 vCPUs (Intel Xeon)."]}}